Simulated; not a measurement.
{"formula": "Cs2AlPu3O12", "space_group": "C2/m", "property": "magnetic ordering temperature, exchange couplings and magnons", "method": {"name": "r²SCAN+U (U = 1 eV on Pu) fit to collinear orders' energies, with a classical Monte Carlo", "program": "The DFT code and UppASD 6.0.2", "known_error": "Our tests had too few crystals with such spins to give its error."}, "notes": ["The couplings are from the energies of collinear orders, with the relaxed crystal held. 23 runs were made, in cells of up to 72 atoms. The k-meshes have 12 to 18 points.", "The Curie–Weiss temperature is much rougher than an ordering temperature, and can have the wrong sign where couplings compete.", "With a U the couplings and magnons may still be too strong. Classical spins order too low, which can hide that in the temperature.", "An element's sites are numbered as they come in the structure.", "The remaining notes are on the crystal's structure and ground state.", "With spin–orbit coupling a gap in r²SCAN+U is usually too narrow, so it needn't be nearer the real one than the gap without.", "r²SCAN+U can choose the wrong magnetic order, or give one to a crystal that really has none.", "With a U, an order of the f orbitals can distort a crystal far more than it really does."], "caution": "The crystal's structure or ground state is in some doubt; see the notes after the results.", "structure": {"cell": {"a": 12.177, "b": 7.807, "c": 7.294, "beta": 119.88}, "sites": [["Cs", "4i", 0.3692, 0, 0.6183], ["Al", "2a", 0, 0, 0], ["Pu", "2c", 0, 0, 0.5], ["Pu", "4e", 0.25, 0.25, 0], ["O", "4i", 0.053, 0, 0.2884], ["O", "4i", 0.3252, 0, 0.0635], ["O", "8j", 0.1224, 0.1761, 0.0566], ["O", "8j", 0.1295, 0.1833, 0.664]], "relaxed_in": "r²SCAN+U (U = 1 eV on Pu)", "starting_structure": "a calculated one from the Alexandria database"}, "values": {"neel_temperature_K": null}, "ground_state": {"method": "r²SCAN+U", "program": "dft", "energy_above_hull_meV_per_atom": 83, "magnetic_order": "antiferromagnetic"}, "notes_on_the_results": {"notes": ["Because of the f moments of Pu, none of the figures below is given as a value.", "They are fitted to E = −Σ J e·e over pairs of unit vectors, so a positive J favours parallel spins. There are 16 couplings, out to 7.8 Å, which take in those of longer bonds. Of the couplings, 5 are too small to tell from none, and taken as none. The fit misses the energies by 0.03 meV per spin, where those energies span 22 meV per spin. The spins are Pu1 1.2 and Pu2 1.9 μB, as their shares of the net moment when all are parallel. Spin–orbit coupling is left out, and the functional describes the f moments of Pu badly, so what follows may be far from the truth.", "The chief couplings in meV, each with the first atom's number of such neighbours and how their spins lie: Pu2–Pu2 +14.3 (2 at 3.90 Å, parallel), −1.0 (2 at 6.09 Å, opposed), +0.21 (2 at 6.78 Å, parallel), −0.07 (2 at 7.23 Å, opposed), +0.8 (2 at 7.81 Å, parallel), +0.33 (2 at 7.83 Å, parallel); Pu1–Pu2 +0.05 (4 at 3.91 Å, parallel), −0.8 (4 at 6.12 Å, opposed); Pu1–Pu1 −0.03 (4 at 7.23 Å, opposed), −0.15 (2 at 7.81 Å, parallel), +0.23 (4 at 7.83 Å, parallel).", "All of one atom's couplings add up to: Pu1 +4.20, Pu2 +35.3 meV. In such a sum each counts as positive where it favours this order. In the model, parallel spins lie 3.7 meV per spin above this order, with the structure held.", "In the model this order is stable against every small turn, so no spiral, canting or other order lies lower.", "In a classical Monte Carlo (UppASD) it orders at 56 K, against 131 K in mean field. The Curie–Weiss temperature is +87 K for these classical spins.", "Magnons, by UppASD's linear spin-wave theory without anisotropy: their band is 66 meV wide, and long waves travel at 6.7 km/s in the fastest direction and 2.6 in the slowest.", "With the same couplings, quantum spins that all had one S would have mean-field and Curie–Weiss temperatures (S + 1)/S times as large as these classical ones. But the model's moments differ in size, and if the real spins do too, no such factor holds.", "The remaining notes are on the crystal's structure and ground state.", "The crystal's relaxation began in space group R-3m with 18 atoms in the primitive cell, and didn't keep that symmetry.", "The ground state's moments on plutonium are the spins alone, without the orbital moments that spin–orbit coupling brings. The real moments on plutonium, and their order, may be quite different, or they may vanish.", "The ground state's band edges weren't searched for again with spin–orbit coupling, so its gap with that may be too wide."]}, "run_times": {"this_property": ["r²SCAN+U single point, 23 runs (spin-polarised): from 33 s (36 atoms, 18 k-points) to 11 min (72 atoms, 12 k-points) on 16 vCPUs (Intel Xeon), summing to 72 min.", "UppASD, classical Heisenberg Monte Carlo temperature scan with the model's ground state and spin waves (6 spins and 50 couplings per cell, supercells of some thousands of spins): 20 s on 16 vCPUs (AMD EPYC).", "Together these used 19 vCPU-hours."]}}